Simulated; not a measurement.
{"formula": "KMn4(PO4)3", "space_group": "Pnma", "property": "electric field gradients and quadrupole couplings", "method": {"name": "r²SCAN+U (U = 1.7 eV on Mn)", "program": "dft", "known_error": "In our tests on 74 crystals, none a known magnet or with a U, 83 quadrupole couplings lay typically 10% from the measured ones, but small ones can be far off, and in four salts with nearly degenerate d orbitals Fe's Mössbauer splittings were mostly 1.6 to 3 times too large."}, "notes": ["The gradients are for atoms at rest. Vzz is the tensor's principal value of largest size. A coupling is the size of eQVzz/h, for the isotope's tabulated quadrupole moment Q (Stone, IAEA, INDC(NDS)-0833, 2021). A site's number counts its element's sites in the structure's order.", "The gradients are those of the magnetic state, whose order, uneven filling of the orbitals or slight distortion can give a site a gradient or an asymmetry that the structure's symmetry forbids. Where it makes a site's atoms differ, the largest is given. An NQR line leaves out the hyperfine field of that order, which would split it.", "The remaining notes are on the crystal's structure and ground state.", "In our tests on oxides of divalent Mn or Ni, the gap in r²SCAN with a U was mostly too narrow, by up to 1.8 eV.", "r²SCAN+U can choose the wrong magnetic order, or give one to a crystal that really has none."], "caution": "Some of these results are doubtful; see the notes after them.", "values": {"sites": {"K": {"Vzz_1e21_V_per_m2": 2.31, "asymmetry": 0.01, "isotope": "39K", "quadrupole_coupling_size_MHz": 3.37, "highest_NQR_line_MHz": 1.69}, "Mn1": {"Vzz_1e21_V_per_m2": 2.93, "asymmetry": 0.52, "Vzz_axis": "towards a neighbouring O", "isotope": "55Mn", "quadrupole_coupling_size_MHz": 23.4, "highest_NQR_line_MHz": 6.69}, "Mn2": {"Vzz_1e21_V_per_m2": 7.59, "asymmetry": 0.81, "Vzz_axis": "at 81° to its shortest bond (to O)", "isotope": "55Mn", "quadrupole_coupling_size_MHz": 60.6, "highest_NQR_line_MHz": 16.5}, "Mn3": {"Vzz_1e21_V_per_m2": -2.63, "asymmetry": 0.98, "isotope": "55Mn", "quadrupole_coupling_size_MHz": 21.0, "highest_NQR_line_MHz": 5.57}, "P1": {"Vzz_1e21_V_per_m2": -2.48, "asymmetry": 0.63}, "P2": {"Vzz_1e21_V_per_m2": 1.48, "asymmetry": 0.12}, "P3": {"Vzz_1e21_V_per_m2": 2.16, "asymmetry": 0.98}, "O1": {"Vzz_1e21_V_per_m2": 8.95, "asymmetry": 0.3, "isotope": "17O", "quadrupole_coupling_size_MHz": 5.54, "highest_NQR_line_MHz": 1.63}, "O2": {"Vzz_1e21_V_per_m2": 8.48, "asymmetry": 0.01, "isotope": "17O", "quadrupole_coupling_size_MHz": 5.25, "highest_NQR_line_MHz": 1.58}, "O3": {"Vzz_1e21_V_per_m2": 8.46, "asymmetry": 0.48, "isotope": "17O", "quadrupole_coupling_size_MHz": 5.24, "highest_NQR_line_MHz": 1.51}, "O4": {"Vzz_1e21_V_per_m2": 8.49, "asymmetry": 0.24, "isotope": "17O", "quadrupole_coupling_size_MHz": 5.25, "highest_NQR_line_MHz": 1.56}, "O5": {"Vzz_1e21_V_per_m2": 7.37, "asymmetry": 0.21, "isotope": "17O", "quadrupole_coupling_size_MHz": 4.56, "highest_NQR_line_MHz": 1.36}, "O6": {"Vzz_1e21_V_per_m2": 8.0, "asymmetry": 0.66, "isotope": "17O", "quadrupole_coupling_size_MHz": 4.95, "highest_NQR_line_MHz": 1.39}, "O7": {"Vzz_1e21_V_per_m2": 9.49, "asymmetry": 0.08, "isotope": "17O", "quadrupole_coupling_size_MHz": 5.88, "highest_NQR_line_MHz": 1.76}, "O8": {"Vzz_1e21_V_per_m2": 8.75, "asymmetry": 0.18, "isotope": "17O", "quadrupole_coupling_size_MHz": 5.42, "highest_NQR_line_MHz": 1.61}, "O9": {"Vzz_1e21_V_per_m2": 8.7, "asymmetry": 0.22, "isotope": "17O", "quadrupole_coupling_size_MHz": 5.39, "highest_NQR_line_MHz": 1.6}}}, "structure": {"cell": {"a": 10.022, "b": 6.557, "c": 16.155}, "sites": [["K", "4c", 0.2414, 0.25, 0.2142], ["Mn", "4c", 0.0737, 0.25, 0.6262], ["Mn", "4c", 0.4646, 0.25, 0.6325], ["Mn", "8d", 0.245, 0.5007, 0.4484], ["P", "4c", 0.0249, 0.25, 0.06], ["P", "4c", 0.2964, 0.25, 0.7777], ["P", "4c", 0.4499, 0.25, 0.0528], ["O", "4c", 0.1045, 0.25, 0.4473], ["O", "4c", 0.1145, 0.25, 0.9795], ["O", "4c", 0.256, 0.25, 0.6854], ["O", "4c", 0.3769, 0.25, 0.4717], ["O", "4c", 0.4023, 0.25, 0.9597], ["O", "4c", 0.4516, 0.25, 0.7708], ["O", "8d", 0.0531, 0.0593, 0.1102], ["O", "8d", 0.1079, 0.5579, 0.5918], ["O", "8d", 0.2446, 0.0593, 0.8223]], "relaxed_in": "r²SCAN+U (U = 1.7 eV on Mn)", "starting_structure": "a calculated one from the Materials Project"}, "ground_state": {"method": "r²SCAN+U", "program": "dft", "energy_above_hull_meV_per_atom": 0, "magnetic_order": "antiferromagnetic"}, "notes_on_the_results": {"notes": ["By Löwdin's projections, Mn1's d orbitals hold 5.21 electrons, and dxy + dx²−y² − (dxz + dyz)/2 − dz² is +0.02, with z along the axis of Vzz; Mn2's d orbitals hold 5.19 electrons, and dxy + dx²−y² − (dxz + dyz)/2 − dz² is +0.05, with z along the axis of Vzz; Mn3's d orbitals hold 5.21 electrons, and dxy + dx²−y² − (dxz + dyz)/2 − dz² is −0.01, with z along the axis of Vzz. These counts move charge from anions to cations, so they compare only between sites with like neighbours, and to about 0.03 electron. A positive imbalance makes Vzz more positive, but uneven p orbitals, which aren't counted, often outweigh it.", "Where the asymmetry is near 1, Vzz's sign and axis say little."]}, "run_times": {"this_property": ["r²SCAN+U single point with electric field gradients (80 atoms, 40 k-points, spin-polarised): 7.7 min on 16 vCPUs (Intel Xeon).", "r²SCAN+U single point (80 atoms, 40 k-points, spin-polarised): 7.7 min on 16 vCPUs (Intel Xeon).", "Together these used 4.1 vCPU-hours."]}}